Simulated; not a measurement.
{"formula": "AgAu5Zn2", "space_group": "Pbam", "property": "band gap", "method": {"name": "HSE06, without phonons or spin–orbit coupling", "program": "dft", "known_error": "In our tests HSE06 closed several narrow gaps, of up to 0.3 eV, and an optical one of 0.75 eV. A zero can also be false where the real crystal has a lower symmetry."}, "values": {"band_gap_eV": 0.0, "band_gap_with_spin_orbit_eV": null}, "structure": {"cell": {"a": 5.693, "b": 11.412, "c": 4.093}, "sites": [["Ag", "2a", 0, 0, 0], ["Au", "2c", 0, 0.5, 0], ["Au", "4g", 0.0045, 0.2492, 0], ["Au", "4h", 0.2427, 0.8787, 0.5], ["Zn", "4h", 0.2427, 0.6282, 0.5]], "relaxed_in": "r²SCAN", "starting_structure": "a calculated one from the Alexandria database"}, "ground_state": {"method": "r²SCAN", "program": "dft", "energy_above_hull_meV_per_atom": 29, "band_gap_eV": 0.0, "band_gap_with_spin_orbit_eV": 0.0, "magnetic_order": "none"}, "notes_on_the_results": {"notes": ["HSE06 with spin–orbit coupling wasn't run, since so plain a metal would have no gap with it either."]}, "run_times": {"this_property": ["HSE06 single point with band energies (16 atoms, 64 k-points, bands at 9 k-points): 68 s on 16 vCPUs (Intel Xeon)."]}}